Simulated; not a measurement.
{"step": "CH3CH2OH* → CH3CH2O* + H*", "covered_by": "(EtCp)*, 3 in the cell, or 1.9 a nm²", "abbreviations": {"EtCp": "ethylcyclopentadienyl, C7H9"}, "face": "Rh(111)", "about": "Part of a network of reactions for the thermal atomic layer deposition of Rh on itself. The slab was cut from the crystal at rev-vdW-DF2's lattice (a = 3.811 Å), and is 6.6 Å thick, with its lowest 50% of atoms held. In rev-vdW-DF2's tests of this slab with Cl, CO and an adatom, a finer k-mesh than the energies' moved an energy of adsorption by up to 0.01 eV (0.6%), a wider cell (where the site was the same) by 0.04 eV (2.1%), and more held layers by 0.06 eV (3.0%), where the percentages are of those energies' mean size. The clean slab has no moment in rev-vdW-DF2, but r²SCAN+rVV10 has a magnetic state that is 3 meV an atom lower, which isn't used.", "method": "Plane-wave PAW DFT in our DFT code. rev-vdW-DF2 made the structures and vibrations, from starts that learned potentials proposed, and r²SCAN+rVV10, optB88-vdW and RPBE are single points on those structures. optB88-vdW is close kin to rev-vdW-DF2, so their agreement shows little. RPBE has no dispersion, so it binds large fragments too weakly, to the slab and to each other. A star marks what is adsorbed. Energies are electronic, with no zero-point energy unless they say so. PET-MAD ran with D3 dispersion. The slab is Rh100, with its lowest 50 atoms held, in a cell of 1.57 nm² by 25 Å, with a dipole correction. Its k-mesh is 2×2 shifted for structures and 3×3 for energies, which are extrapolated from a Gaussian smearing of 0.2 eV. Each energy had a search for lower electronic states. rev-vdW-DF2's also tested for a magnet, and the other methods have spin only where it found one. In a bond or a structure the slab's atoms are marked (s) and the layer's (l), and z is from the slab's highest atom under the layer alone. Atoms count as bonded within 1.22 times the sum of their covalent radii plus 0.1 Å, and hollows of different stacking aren't told apart. Wavenumbers are with the slab held still, so by the reduced mass the stretch of a bond to one of its atoms is too low, by up to about half where that atom is much the lighter. The layer is held still too, so the stretch of a heavy atom's bond to one of its light atoms can be several times too low. The layer's copies are spectators, and whatever the equation names is added to them. Every structure has that same count, which stay whole on the slab but are arranged anew, and its energy is taken against the layer alone, as its own search arranged it, which needn't be the lowest way. What is added can squeeze the spectators into the rest of a small cell, which can cost more than on a wide face at this coverage. Only a metal atom that is added, bare or in a complex, may bond to spectators, and not if one of its ligands is their like. Any other bond to one counts as another species, and so as another step. Whether such a layer would form, or last at a process's temperature, isn't tested here. Each reactant and product is at its lowest found, in a cell of its own with the whole layer.", "the_layer_alone_in_rev-vdW-DF2": {"copies_by_their_bonds": {"C to 1 Rh (×5)": 3}}, "search": "The learned potential PET-MAD began 18 scans and 40 guesses with the bonds half made, tried tops in 64 further arrangements of the spectators, and refined the lowest. DFT tried 3 of its lowest paths, and a lower one may exist. Moves between sites, of the spectators too, are taken to be faster than the step.", "known_errors": ["Against 15 barriers of small molecules on Ru, Rh, Ir and NiAl, derived from measurements (three are those of functionals that match molecular beams, one of them RPBE), the mean absolute error was 0.41 eV (46% of the mean size) in rev-vdW-DF2, 0.50 (55%) in r²SCAN+rVV10, 0.35 (39%) in optB88-vdW and 0.16 (18%) in RPBE. On average rev-vdW-DF2 put the 7 from the gas 0.56 eV (77%) too low, the 5 splittings on the surface 0.29 eV (31%) too low and the 3 recombinations 0.28 eV (22%) too high. In rev-vdW-DF2, 29 differences between them of over 0.2 eV (0.87 on average) were 58% off, and 86% had the right sign. So rev-vdW-DF2 missed our pass mark (0.2 eV and 25%, with differences under 50% off and 85% right in sign). RPBE met it. Trends between faces are barely tested. No measured case had a halogen, a precursor or a large ligand, or was on Mo or a silicide.", "That check is of clean faces. Among spectators only two values were checked, water's binding among O on Ru and CO's barrier to burning among O on Rh (with 0.44 of a layer, against the measured 0.5), and the mean absolute error was 0.18 eV (20% of the mean size) in rev-vdW-DF2, 0.33 (37%) in r²SCAN+rVV10, 0.18 (21%) in optB88-vdW and 0.27 (30%) in RPBE. These are too few for a pass.", "A lower arrangement may exist. A fragment that is no step's reactant has seldom had such a start.", "Of 161 random states and tops on covered faces, a search twice as long from another seed found one lower by over 0.1 eV for 29 (18%), by 1.12 eV at most, and only a higher one for 25. It found one for 1 of the 2 that had none.", "In 14 random cases with no spin in the narrower cells, VASP's r²SCAN+rVV10 gave the saddles' heights over their two ends within 0.008 eV of this program's on average (1.0% of their mean size), and 0.04 eV at worst."], "outcome": "The top is a saddle that was converged on DFT's forces, with a negative curvature along its mode. DFT relaxations from its two sides gave the structures before and after it. Those could stop at 0.05 eV/Å, so either may be a shelf and no true minimum.", "top_above_the_reactants_eV": {"covered": {"rev-vdW-DF2": 0.61, "r²SCAN+rVV10": 0.58, "optB88-vdW": 0.65, "RPBE": 0.96, "range": "0.38 eV, 54% of their mean size (0.07 eV without RPBE)"}, "clean": {"rev-vdW-DF2": 0.8, "r²SCAN+rVV10": 0.84, "optB88-vdW": 0.85, "RPBE": 0.95}}, "top_above_the_free_molecule_eV": {"covered": {"rev-vdW-DF2": 0.05, "r²SCAN+rVV10": -0.06, "optB88-vdW": -0.03, "RPBE": 1.06, "range": "1.12 eV, 373% of their mean size (0.11 eV without RPBE)", "signs": "differ"}, "clean": {"rev-vdW-DF2": 0.05, "r²SCAN+rVV10": -0.1, "optB88-vdW": 0.04, "RPBE": 1.0}}, "top_above_the_products_eV": {"covered": {"rev-vdW-DF2": 0.78, "r²SCAN+rVV10": 0.88, "optB88-vdW": 0.76, "RPBE": 1.03, "range": "0.27 eV, 31% of their mean size (0.12 eV without RPBE)"}, "clean": {"rev-vdW-DF2": 1.04, "r²SCAN+rVV10": 1.19, "optB88-vdW": 1.04, "RPBE": 0.97}}, "reaction_energy_eV": {"covered": {"rev-vdW-DF2": -0.17, "r²SCAN+rVV10": -0.3, "optB88-vdW": -0.12, "RPBE": -0.07, "range": "0.23 eV, 139% of their mean size (0.18 eV without RPBE)", "signs": "agree"}, "clean": {"rev-vdW-DF2": -0.24, "r²SCAN+rVV10": -0.34, "optB88-vdW": -0.19, "RPBE": -0.02}}, "rise_of_the_top_from_the_clean_face_eV": {"rev-vdW-DF2": 0.0, "r²SCAN+rVV10": 0.05, "optB88-vdW": -0.06, "RPBE": 0.05, "range": "0.11 eV, of values near zero (0.11 eV without RPBE)", "signs": "differ"}, "rates": {"about": "By transition-state theory, at kT/h over the highest in free energy of the top and the two sides, with no tunnelling, diffusion or count of equivalent paths. Where two fragments meet, a constant is per site, and is to be multiplied by both coverages. The adsorbate's atoms vibrate harmonically on a rigid slab, with imaginary modes and those under 50 cm⁻¹ raised to that, which understates the entropy of what is loosely bound. They leave out the layer's own vibrations and the entropy of its arrangements.", "°C": [200, 300, 400], "forward": {"rev-vdW-DF2_zero_point_change_to_the_top_eV": -0.22, "rev-vdW-DF2_prefactor_over_the_top_at_300_°C_per_s": "6.3e+11", "log10_rate_constant_per_s": {"rev-vdW-DF2": [7.7, 8.4, 9.0], "r²SCAN+rVV10": [8.0, 8.7, 9.2], "optB88-vdW": [7.3, 8.1, 8.7], "RPBE": [4.0, 5.4, 6.4], "range": [4.0, 3.3, 2.8], "range_without_RPBE": [0.7, 0.6, 0.5]}}, "backward": {"rev-vdW-DF2_zero_point_change_to_the_top_eV": -0.11, "rev-vdW-DF2_prefactor_over_the_top_at_300_°C_per_s": "9.7e+12", "log10_rate_constant_per_s": {"rev-vdW-DF2": [5.8, 7.1, 8.0], "r²SCAN+rVV10": [4.7, 6.2, 7.3], "optB88-vdW": [5.9, 7.2, 8.1], "RPBE": [3.1, 4.9, 6.2], "range": [2.8, 2.3, 1.9], "range_without_RPBE": [1.2, 1.0, 0.8]}}, "from_the_gas": {"about": "Of an ideal gas that is trapped at every collision, and then either leaves or takes this step, on 15 sites a nm². It assumes a free way to where the path begins, which may be a ready hole in the layer, so the real chance may be orders of magnitude lower.", "collisions_per_site_and_s_at_10_Pa": [12000.0, 11000.0, 10000.0], "log10_chance_per_collision_if_the_way_in_is_free": {"rev-vdW-DF2": [-2.8, -2.9, -2.9], "r²SCAN+rVV10": [-1.6, -2.0, -2.2], "optB88-vdW": [-2.0, -2.2, -2.4], "RPBE": [-13.5, -11.8, -10.5], "range": [11.9, 9.8, 8.3], "range_without_RPBE": [1.2, 0.9, 0.7]}}}, "in_rev-vdW-DF2": {"apart": {"CH3CH2OH*": "no bond to the slab", "CH3CH2O*": "O to 3 Rh", "H*": "H to 3 Rh"}, "along_the_path": {"before": {"eV_against_the_top_on_the_structures_mesh": -0.63, "parting_O8–H9_Å": 0.99, "bonded": "no bond to the slab"}, "top": {"eV_against_the_top_on_the_structures_mesh": 0.0, "parting_O8–H9_Å": 1.51, "bonded": "O to 1 Rh; H to 1 Rh"}, "after": {"eV_against_the_top_on_the_structures_mesh": -0.56, "parting_O8–H9_Å": 3.28, "bonded": "O to 1 Rh; H to 3 Rh"}}, "at_the_top": {"bonds_to_the_slab_Å": {"O8–Rh(s)": [2.14], "H9–Rh(s)": [1.72]}, "own_bonds_Å": {"C1–H2": 1.11, "C1–H3": 1.1, "C1–H4": 1.1, "C1–C5": 1.52, "C5–H6": 1.11, "C5–H7": 1.13, "C5–O8": 1.41}, "bader_charge_e": -0.34, "bader_charges_e": {"C1": 0.01, "H2": 0.0, "H3": -0.01, "H4": -0.01, "C5": 0.52, "H6": -0.01, "H7": -0.02, "O8": -0.95, "H9": 0.13}, "work_function_eV": {"the_layer_alone": 3.77, "with_it": 3.8}, "wavenumbers_cm-1": "643i 60 77 123 165 219 296 337 427 582 766 853 910 1035 1071 1105 1232 1311 1336 1394 1407 1425 2591 2849 2861 2955 2993", "to_the_nearest_spectators_Å": ["H7–H(l) 2.48", "O8–H(l) 2.58", "H2–H(l) 2.74"], "structure_Å": "C1 0.00 0.00 3.14; H2 0.14 0.69 2.28; H3 -0.93 0.28 3.66; H4 0.85 0.13 3.83; C5 -0.08 -1.43 2.64; H6 -0.23 -2.13 3.49; H7 -0.99 -1.54 1.98; O8 1.08 -1.83 1.94; H9 0.74 -3.02 1.09; Rh(s) 1.18 -1.39 -0.15; Rh(s) -0.13 -3.75 -0.21; H(l) -2.73 -3.26 2.40; H(l) 3.03 -0.16 2.23; H(l) -1.16 3.10 2.44"}}, "notes": ["CH3CH2OH* is bound differently on the clean face (O to 1 Rh), so the two faces' values are of unlike states.", "Some of the clean face's values are from a cell of another width.", "In RPBE the reactant lies above the free molecule at this structure, so barriers and rates from that state mean little there."], "doubts": ["The barrier to getting through the layer from the gas has no estimate here, and may be what limits this step."], "run_times": ["a search for a fragment's layers with the learned potential PET-MAD (196 atoms): 5,414 s on 16 vCPUs (AMD EPYC).", "anneals by molecular dynamics, and relaxations with a learned potential, and not DFT (148 atoms): 151 s on one shared H100.", "relaxations with a learned potential, and not DFT (148 atoms): 2 s on one shared H100.", "rev-vdW-DF2 relaxation of a slab in our DFT code, 4 runs (148 atoms): 280 to 813 s each on 16 vCPUs (AMD EPYC).", "rev-vdW-DF2 single point on a slab in our DFT code, with a search for lower electronic states, 4 runs (148 to 157 atoms): 108 to 1,848 s each on 16 vCPUs (AMD EPYC, Intel Xeon).", "a search for a fragment's poses with the learned potential PET-MAD (109 atoms): 846 s on 16 vCPUs (AMD EPYC).", "a search for a step's saddles with the learned potential PET-MAD, 2 runs (109 to 157 atoms): 1,292 to 1,976 s each on 16 vCPUs (AMD EPYC, Intel Xeon).", "a search for a fragment's poses among spectators with the learned potential PET-MAD (157 atoms): 1,111 s on 16 vCPUs (Intel Xeon).", "rev-vdW-DF2 search for a saddle and its ends in our DFT code, with the learned potential PET-MAD choosing the steps (157 atoms): 1,500 s on 16 vCPUs (AMD EPYC).", "r²SCAN+rVV10 single point on a slab in our DFT code, with a search for lower electronic states, 2 runs (148 to 157 atoms): 476 to 562 s each on 16 vCPUs (AMD EPYC).", "optB88-vdW single point on a slab in our DFT code, with a search for lower electronic states, 2 runs (148 to 157 atoms): 185 to 362 s each on 16 vCPUs (AMD EPYC, Intel Xeon).", "RPBE single point on a slab in our DFT code, with a search for lower electronic states, 2 runs (148 to 157 atoms): 145 to 149 s each on 16 vCPUs (AMD EPYC, Intel Xeon).", "rev-vdW-DF2 force constants of an adsorbate by finite differences in our DFT code, 2 runs (157 atoms): 1,094 to 1,174 s each on 16 vCPUs (AMD EPYC, Intel Xeon)."]}